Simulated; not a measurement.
{"material": "amorphous SiO₂/largely crystalline HfO₂ with an oxide layer of Gd, at 3.6×10¹⁴ cations/cm²", "family": "thinner and thicker dipole layers between amorphous silica and largely crystalline hafnia", "design": {"dopant": "Gd", "codopant": null, "share": 50, "cations": 4}, "added_cations_1e14_per_cm2": {"Gd": 3.63}, "method": "Learned potentials made this structure. NEP89 quenched the two films, and PET-MAD relaxed them, and then, with every mass set to 25 u, melted the middle of the stack at 5000 K, held it at 3200 K for 4.5 ps, cooled it to 1400 K in 9 ps and then to 100 K, and relaxed it. r²SCAN in VASP at 420 eV (PAW, Γ point, dipole correction) then relaxed it for up to 12 steps, towards 0.12 eV/Å. Atoms tagged 0 stayed where the potentials put them, and those tagged 2 moved as one body. A threshold shift is the vacuum step of a blank, which is the same stack with a layer of HfO₂, less this stack's. The learned potential is poor for open 4f shells, so it melted Y in place of Gd, and only the DFT relaxation tells the two apart. There Gd is trivalent, with its 4f electrons held in the core, so their levels are left out of the gap. Our DFT code has no PAW file of Eu, Gd or Yb with 4f in the core, so VASP calculated these cells. The undoped ones are our DFT code's. The blank's layer has as many cations as this one. What HSE06 adds to the blank is taken from a blank with eight. No cell was tested for whether bonds still join the silica to the hafnia.", "check_against_measurements": "At this dose the method failed its check. With La, Al and Y, mean shifts from the blank were 0.165 V off, where predicting no shift gives 0.166, though the three came out in the measured order. From the stack with no layer, which wasn't the check's zero, they were 0.05 V off. The measured values were interpolated or scaled from other doses, and the other elements and quantities are unchecked at this one. Measured with Gd alone, in other stacks: about −0.35 V from a cap of unknown dose, though +0.11 V without the gate's silicon overlayer (Caraveo-Frescas et al., Applied Physics Letters, 2012).", "limits": "There is no silicon channel, gate metal or fixed charge, and the layer was put at the interface by hand. The potentials have no explicit long-range electrostatics. PET-MAD's energies favour large dipoles more than r²SCAN's do, so it probably exaggerates differences between layers. The slab's free faces can set its gap. The melt's height is fixed by an assumed volume for each oxide, which the added thickness mostly repeats.", "note": "This is one small glass. Its step scatters from glass to glass by 0.6 to 1.2 V, depending on the layer, so only the mean of many is a prediction. A state's shares are of its weight inside VASP's PAW spheres, and another division would give other shares.", "zero_of_the_shifts": "The blank only adds HfO₂ to HfO₂, which should shift nothing, yet its vacuum step lies 0.21 ± 0.05 V from that of the stack with no layer, for an unknown cause. So the zero of these shifts is unsure by about that much, and those from the blank were mostly more negative than the measured ones.", "threshold_shift_of_all_cells_V": {"mean": -0.266, "standard_error": 0.08, "cells": 127, "mean_from_the_stack_with_no_layer": -0.051}, "r2SCAN": {"vacuum_step_hafnia_less_silica_eV": -0.765, "slab_gap_eV": 4.235, "highest_filled_state_shares": {"Si": 0.0, "O": 0.92, "Hf": 0.08, "Gd": 0.0}, "lowest_empty_state_shares": {"Si": 0.02, "O": 0.22, "Hf": 0.53, "Gd": 0.23}, "threshold_shift_V": -1.642, "largest_force_left_eV_per_angstrom": 0.114, "dopants": {"Gd": {"effective_coordination_number": 4.58, "oxygen_bond_angstrom": 2.228, "share_of_its_oxygens_on_Si": 0.8, "share_of_its_oxygens_on_Hf": 0.4}}, "Si_O_Si_bridges": 42, "oxygens_on_one_Si": 13, "O_O_bonds": 0}, "structure_from_the_learned_potentials": {"cell_angstrom": [10.5, 10.5, 28.0], "elements": "Si O O O O O Si O O O O O Si Si O Si O O O Si O O O Si O Si Si Si O O Si Si O Si Si Si O O O Si Si O Si O O Si O O O O O Si O Si O O O O Si O Si O Si O O O O O O O O O O O O O O O Hf Hf O O O O O Hf Hf Hf Hf O O O O O O O Hf O Hf Hf O Hf O Hf Hf O O O O O Hf O O O O O O Hf O O O Hf O O Hf Hf O Hf O O Hf O Hf Hf O Hf O O O O O O Hf Hf Gd O O O O Gd O Gd Gd O", "tags": "1101111100111111100001001000011101100010000010000010101010100010111001111112221212212121112122112122222122211121121221121211111222122122111222111111111111", "positions_angstrom": [[9.828, 2.519, 11.68], [0.654, 2.463, 15.555], [5.498, 1.942, 7.814], [4.482, 7.816, 12.732], [9.673, 4.057, 11.23], [3.346, 6.937, 10.479], [2.207, 6.469, 9.431], [3.719, 0.22, 17.227], [8.62, 5.064, 6.715], [3.021, 6.167, 8.021], [3.268, 1.098, 12.477], [0.228, 2.644, 13.106], [3.221, 8.015, 11.708], [6.145, 2.834, 14.992], [3.032, 6.356, 14.498], [6.784, 5.699, 14.228], [1.042, 5.236, 12.638], [2.45, 4.68, 5.812], [6.457, 4.384, 8.043], [3.416, 8.642, 6.276], [3.221, 0.674, 7.454], [8.236, 5.862, 9.224], [1.993, 8.897, 7.071], [6.089, 3.212, 6.992], [8.022, 5.773, 15.255], [8.752, 9.887, 7.337], [2.376, 6.126, 6.506], [6.188, 8.374, 7.826], [5.011, 3.895, 5.989], [3.743, 1.431, 9.891], [1.545, 6.372, 13.73], [3.994, 0.445, 11.197], [9.232, 0.253, 6.037], [0.134, 5.382, 11.268], [1.185, 3.416, 14.324], [0.744, 7.982, 7.598], [3.233, 3.182, 7.807], [9.786, 8.64, 7.509], [1.122, 7.656, 9.131], [7.53, 5.58, 7.83], [8.826, 3.444, 6.616], [0.48, 1.343, 7.654], [0.002, 1.269, 6.095], [3.533, 9.895, 5.245], [1.918, 7.62, 12.585], [3.462, 3.5, 6.208], [7.404, 2.807, 6.144], [4.726, 8.61, 7.209], [8.807, 0.345, 8.656], [3.287, 2.171, 5.301], [7.292, 6.315, 12.822], [3.953, 1.818, 8.356], [1.238, 5.31, 10.05], [2.821, 0.724, 5.848], [1.205, 4.928, 14.997], [9.991, 2.781, 5.688], [5.566, 0.356, 11.399], [9.069, 2.975, 8.158], [4.275, 7.465, 14.331], [6.768, 6.92, 7.408], [9.789, 1.638, 8.715], [0.836, 6.633, 6.668], [3.447, 1.74, 13.941], [7.237, 9.408, 7.163], [3.266, 9.487, 11.029], [10.277, 1.767, 10.258], [8.653, 1.547, 12.218], [3.229, 7.18, 5.594], [1.272, 0.677, 5.334], [9.697, 6.671, 11.444], [6.264, 4.17, 14.094], [6.403, 8.592, 9.431], [1.024, 4.874, 17.924], [8.97, 5.393, 19.067], [8.921, 1.872, 19.057], [10.071, 5.417, 22.706], [2.014, 5.422, 22.745], [7.582, 3.674, 20.937], [2.422, 1.775, 16.986], [0.866, 0.167, 22.326], [9.056, 0.326, 16.919], [10.108, 3.666, 20.748], [2.015, 8.916, 22.745], [6.5, 0.152, 17.144], [4.815, 5.428, 22.687], [10.237, 0.295, 18.616], [3.446, 8.921, 21.21], [10.128, 3.743, 18.638], [2.404, 5.499, 16.745], [3.681, 8.798, 18.966], [4.817, 1.928, 22.688], [3.927, 6.903, 17.097], [10.108, 7.168, 20.749], [4.857, 7.173, 20.728], [0.889, 1.971, 18.306], [6.194, 2.03, 18.861], [8.699, 5.424, 21.233], [5.591, 6.658, 14.773], [8.698, 1.924, 21.233], [0.866, 7.169, 22.327], [7.584, 7.176, 20.937], [6.107, 0.176, 22.32], [4.816, 8.926, 22.684], [3.015, 8.791, 17.039], [0.867, 3.668, 22.327], [2.328, 0.168, 20.927], [4.856, 3.672, 20.732], [2.721, 3.209, 13.854], [8.684, 3.706, 17.175], [3.755, 5.339, 19.065], [6.108, 3.675, 22.32], [5.922, 3.128, 16.592], [6.655, 7.32, 17.283], [7.256, 5.426, 22.75], [3.634, 1.955, 19.011], [2.33, 3.672, 20.93], [10.071, 8.925, 22.705], [7.609, 9.049, 17.666], [3.316, 3.598, 16.913], [2.017, 1.918, 22.745], [6.175, 8.968, 19.055], [6.108, 7.176, 22.317], [6.258, 5.174, 18.395], [9.614, 9.55, 14.506], [5.16, 7.001, 18.671], [7.963, 5.73, 17.335], [1.102, 9.888, 17.236], [3.447, 1.921, 21.213], [7.258, 1.928, 22.755], [7.58, 0.178, 20.938], [4.828, 3.638, 18.511], [7.255, 8.927, 22.751], [3.446, 5.423, 21.213], [5.09, 0.244, 18.689], [2.327, 7.171, 20.926], [8.698, 8.927, 21.231], [8.973, 9.228, 19.089], [7.558, 2.009, 15.153], [1.529, 7.4, 16.717], [4.855, 0.174, 20.732], [10.075, 1.918, 22.701], [10.106, 0.165, 20.746], [0.015, 8.532, 16.03], [7.568, 1.946, 17.372], [9.465, 1.201, 14.566], [3.878, 8.745, 15.202], [0.335, 7.228, 14.443], [5.016, 1.926, 14.306], [8.118, 8.86, 11.724], [7.482, 0.052, 10.779], [9.062, 7.648, 16.907], [9.038, 7.706, 13.276], [7.404, 7.028, 10.719], [2.671, 0.974, 15.105]]}, "structure_after_r2SCAN": {"cell_angstrom": [10.5, 10.5, 28.0], "elements": "Si O O O O O Si O O O O O Si Si O Si O O O Si O O O Si O Si Si Si O O Si Si O Si Si Si O O O Si Si O Si O O Si O O O O O Si O Si O O O O Si O Si O Si O O O O O O O O O O O O O O O Hf Hf O O O O O Hf Hf Hf Hf O O O O O O O Hf O Hf Hf O Hf O Hf Hf O O O O O Hf O O O O O O Hf O O O Hf O O Hf Hf O Hf O O Hf O Hf Hf O Hf O O O O O O Hf Hf Gd O O O O Gd O Gd Gd O", "tags": "1101111100111111100001001000011101100010000010000010101010100010111001111112221212212121112122112122222122211121121221121211111222122122111222111111111111", "positions_angstrom": [[9.849, 2.556, 11.665], [0.674, 2.663, 15.497], [5.498, 1.942, 7.814], [4.496, 7.878, 12.679], [9.675, 4.084, 11.2], [3.401, 6.97, 10.425], [2.223, 6.479, 9.435], [3.734, 0.421, 17.108], [8.62, 5.064, 6.715], [3.021, 6.167, 8.021], [3.214, 1.132, 12.438], [0.275, 2.686, 13.051], [3.231, 8.027, 11.664], [6.105, 2.886, 14.916], [3.078, 6.476, 14.493], [6.728, 5.745, 14.139], [1.0, 5.206, 12.708], [2.45, 4.68, 5.812], [6.457, 4.384, 8.043], [3.416, 8.642, 6.276], [3.221, 0.674, 7.454], [8.279, 5.849, 9.2], [1.993, 8.897, 7.071], [6.089, 3.212, 6.992], [8.015, 5.891, 15.113], [8.752, 9.887, 7.337], [2.376, 6.126, 6.506], [6.188, 8.374, 7.826], [5.011, 3.895, 5.989], [3.741, 1.441, 9.885], [1.572, 6.4, 13.759], [3.961, 0.452, 11.189], [9.232, 0.253, 6.037], [0.133, 5.406, 11.295], [1.206, 3.589, 14.231], [0.744, 7.982, 7.598], [3.233, 3.182, 7.807], [9.786, 8.64, 7.509], [1.126, 7.656, 9.13], [7.53, 5.58, 7.83], [8.826, 3.444, 6.616], [0.48, 1.343, 7.654], [0.002, 1.269, 6.095], [3.533, 9.895, 5.245], [1.939, 7.549, 12.509], [3.462, 3.5, 6.208], [7.404, 2.807, 6.144], [4.726, 8.61, 7.209], [8.807, 0.345, 8.656], [3.287, 2.171, 5.301], [7.205, 6.287, 12.709], [3.953, 1.818, 8.356], [1.271, 5.339, 10.108], [2.821, 0.724, 5.848], [1.291, 5.072, 14.999], [9.991, 2.781, 5.688], [5.53, 0.349, 11.412], [9.069, 2.975, 8.158], [4.299, 7.581, 14.286], [6.768, 6.92, 7.408], [9.789, 1.638, 8.715], [0.836, 6.633, 6.668], [3.399, 1.806, 13.883], [7.237, 9.408, 7.163], [3.213, 9.508, 11.002], [10.28, 1.778, 10.251], [8.66, 1.609, 12.215], [3.229, 7.18, 5.594], [1.272, 0.677, 5.334], [9.698, 6.69, 11.494], [6.182, 4.232, 14.028], [6.376, 8.63, 9.418], [1.05, 5.033, 17.874], [8.966, 5.559, 18.925], [8.931, 2.057, 18.936], [10.077, 5.605, 22.552], [2.02, 5.611, 22.592], [7.588, 3.863, 20.784], [2.415, 1.972, 16.891], [0.872, 0.356, 22.172], [9.062, 0.541, 16.825], [10.115, 3.855, 20.595], [2.021, 9.105, 22.592], [6.52, 0.329, 17.041], [4.822, 5.617, 22.534], [10.246, 0.472, 18.495], [3.453, 9.11, 21.057], [10.131, 3.908, 18.508], [2.508, 5.68, 16.81], [3.7, 9.025, 18.849], [4.823, 2.116, 22.535], [3.996, 7.159, 16.999], [10.114, 7.357, 20.596], [4.863, 7.362, 20.575], [0.89, 2.138, 18.2], [6.212, 2.201, 18.76], [8.705, 5.613, 21.08], [5.615, 6.766, 14.724], [8.705, 2.113, 21.079], [0.873, 7.358, 22.174], [7.59, 7.365, 20.784], [6.113, 0.365, 22.167], [4.822, 9.114, 22.531], [3.038, 9.004, 16.927], [0.874, 3.857, 22.174], [2.334, 0.357, 20.774], [4.862, 3.86, 20.579], [2.738, 3.303, 13.774], [8.69, 3.869, 17.044], [3.73, 5.518, 18.86], [6.115, 3.864, 22.167], [5.913, 3.242, 16.506], [6.699, 7.484, 17.161], [7.262, 5.615, 22.596], [3.645, 2.141, 18.884], [2.337, 3.86, 20.777], [10.078, 9.113, 22.551], [7.627, 9.218, 17.525], [3.349, 3.756, 16.802], [2.024, 2.106, 22.592], [6.191, 9.136, 18.897], [6.115, 7.365, 22.164], [6.257, 5.348, 18.254], [9.602, 9.611, 14.49], [5.215, 7.193, 18.54], [7.973, 5.88, 17.216], [1.092, 10.023, 17.164], [3.454, 2.11, 21.06], [7.265, 2.116, 22.602], [7.586, 0.366, 20.785], [4.857, 3.792, 18.382], [7.262, 9.116, 22.598], [3.453, 5.612, 21.059], [5.108, 0.423, 18.555], [2.334, 7.36, 20.772], [8.704, 9.116, 21.078], [8.972, 9.41, 18.944], [7.541, 2.113, 15.062], [1.6, 7.547, 16.661], [4.861, 0.363, 20.578], [10.082, 2.107, 22.548], [10.113, 0.353, 20.593], [0.07, 8.61, 15.975], [7.585, 2.112, 17.277], [9.508, 1.291, 14.537], [3.911, 8.906, 15.094], [0.375, 7.332, 14.402], [4.973, 1.958, 14.264], [8.12, 8.881, 11.725], [7.483, 0.106, 10.813], [9.081, 7.752, 16.801], [8.954, 7.705, 13.353], [7.394, 7.052, 10.677], [2.579, 1.072, 15.04]]}, "run_times": ["melt and quench of 2 cells with the learned potential PET-MAD, 64 runs (154 atoms): 1,945 to 4,539 s each on 4 vCPUs (AMD EPYC, Intel Xeon).", "r²SCAN relaxation in VASP, 128 runs (154 atoms): 628 to 22,147 s each on 16 vCPUs (AMD EPYC, Intel Xeon).", "HSE06 single point in VASP, 4 runs (154 atoms): 990 to 1,889 s each on 16 vCPUs (AMD EPYC)."]}